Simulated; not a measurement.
{"formula": "SrScS2F", "space_group": "P4/mmm", "property": "effective masses", "method": {"name": "r²SCAN without spin–orbit coupling or phonons, as the bare bands' conductivity masses, averaged over each edge's carriers at 300 K", "program": "The DFT code and BoltzTraP2 26.3.1", "known_error": "In our tests against HSE06 with spin–orbit coupling, r²SCAN's mean masses were 8% off for the electrons of 12 semiconductors and 13% off for the holes of nine, which were mostly too light."}, "notes": ["A carrier's mass is the harmonic mean over directions.", "The distance to the next band is the least at one k-point, among the states within 0.1 eV of the edge.", "The remaining notes are on the crystal's structure and ground state.", "The gap in r²SCAN is typically 20 to 30% too narrow, by our tests."], "structure": {"cell": {"a": 5.049, "c": 4.056}, "sites": [["Sr", "1a", 0, 0, 0], ["Sc", "1d", 0.5, 0.5, 0.5], ["S", "2e", 0, 0.5, 0.5], ["F", "1c", 0.5, 0.5, 0]], "relaxed_in": "r²SCAN", "starting_structure": "a calculated one from the Alexandria database"}, "values": {"electron_mass_mₑ": 0.41, "electron_masses_by_direction_mₑ": {"in the ab plane": 0.29, "along c": 3.0}, "electron_density_of_states_mass_mₑ": 0.6, "effective_density_of_conduction_states_at_300_K_per_cm3": 1.2e+19, "conduction_bottom_at": "Γ", "distance_to_the_next_conduction_band_eV": 0.73, "hole_mass_mₑ": 0.56, "hole_masses_by_direction_mₑ": {"in the ab plane": 0.41, "along c": 2.4}, "hole_density_of_states_mass_mₑ": 0.7, "effective_density_of_valence_states_at_300_K_per_cm3": 1.5e+19, "valence_top_at": "A", "distance_to_the_next_valence_band_eV": 1.6}, "ground_state": {"method": "r²SCAN", "program": "dft", "energy_above_hull_meV_per_atom": 60, "magnetic_order": "none"}, "run_times": {"this_property": ["r²SCAN single point with band energies, 6 runs (5 atoms, 96 k-points): from 7 s (bands at 60 k-points) to 10 s (bands at 320 k-points) on 4 vCPUs (AMD EPYC), summing to 47 s.", "BoltzTraP2, band interpolation and Boltzmann transport (5 atoms, 2 bands, 556 irreducible k-points): 19 s on 4 vCPUs (AMD EPYC).", "Together these used 4.4 vCPU-minutes."]}}